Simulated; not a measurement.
{"formula": "La5O2NS4", "space_group": "C2/m", "property": "point defect", "of": {"defect": "F on O's site", "site": ["O", "4i", 0.4966, 0, 0.0857]}, "method": {"name": "r²SCAN supercell at one k-point, searched from several starting structures in PBEsol, relaxed in VASP, given its energies by single points in our DFT code, corrected for its size, and set against HSE06's band edges", "program": "VASP 6.6.1 for the supercells' structures, with our DFT code for their energies, our DFT code for the band edges and the permittivity, and pydefect 0.10.1 for the correction", "known_error": "Twenty donors' levels were 0.15 eV from measured ones on average, but the seven deeper than 0.1 eV were 0.4 off and the worst 1.4; formation energies were 0.5 eV off for Schottky and Frenkel pairs, nearly all in halides, and a like calculation of neutral oxygen vacancies was 0.8 eV off. All those tests but the oxygen vacancies' had VASP's energies for the supercells, and not our DFT code's. The cells weren't relaxed again in our DFT code, which would usually change the energies only slightly."}, "notes": ["Charges from +1 to −1 were calculated, in a supercell of 72 atoms whose images lie 10.0 Å apart. There, at one mean-value k-point, away from Γ, VASP relaxed nine defect structures with PBEsol, and then, with r²SCAN, the best at each charge that the defect held. A relaxation stops, often at its first step in the second functional, once it is predicted to gain under 4 meV more in the first or 8 meV in the second, and that gain is counted. One that runs out of steps may have up to 50 meV left. The size correction (after Kumagai and Oba) uses a static permittivity of 19 to 21 by axis. Of two sites it is on the one that is lowest at a charge of +1, by 0.07 eV in PBEsol. Its other charges were started only there, and on another site its levels may differ.", "Only the nearest neighbours are listed, so longer bonds may be left out.", "The remaining notes are on the crystal's structure and ground state.", "The gap in r²SCAN is typically 20 to 30% too narrow, by our tests."], "values": {"host_band_gap_eV": 2.27, "stable_charges": [1, 0], "further_charges_may_be_stable": true, "transition_levels": [{"charges": "+1/0", "above_valence_band_eV": 2.23, "below_conduction_band_eV": 0.04, "kind": "shallow donor"}], "formation_energy_with_fermi_level_at_valence_band_top_eV": {"+1": -1.96, "0": 0.27}, "formation_energy_with_fermi_level_in_mid_gap_eV": -0.82, "growth_for_these_energies": {"favours_the_defect": "most", "chemical_potentials_from_elements_at_0_K_eV": {"F": -5.5, "O": -5.37}, "in_equilibrium_with": ["solid La₂O₂S from the Materials Project", "solid LaS from the Materials Project", "solid LaSF from the Materials Project", "solid La₄N₂S₃ from the Materials Project"]}}, "structure": {"cell": {"a": 15.784, "b": 4.097, "c": 16.79, "beta": 101.04}, "sites": [["La", "4i", 0.0165, 0, 0.1673], ["La", "4i", 0.0778, 0, 0.5933], ["La", "4i", 0.2667, 0, 0.2064], ["La", "4i", 0.3592, 0, 0.5859], ["La", "4i", 0.3756, 0, 0.9755], ["O", "4i", 0.1379, 0, 0.0964], ["O", "4i", 0.4966, 0, 0.0857], ["N", "4i", 0.0728, 0, 0.4504], ["S", "4i", 0.1785, 0, 0.9005], ["S", "4i", 0.2869, 0, 0.4058], ["S", "4i", 0.3424, 0, 0.7567], ["S", "4i", 0.453, 0, 0.2836]], "relaxed_in": "r²SCAN", "starting_structure": "a calculated one from the Materials Project"}, "ground_state": {"method": "r²SCAN", "program": "our DFT code", "energy_above_hull_meV_per_atom": 3, "magnetic_order": "none"}, "notes_on_the_results": {"notes": ["Aligned by the mean electrostatic potential, HSE06's valence-band top lies 0.40 eV below r²SCAN's, and its conduction-band bottom 0.16 eV above r²SCAN's, whose gap is 1.71 eV with the supercell's settings. Unless it is said below, a deep level stays put while those edges move, so its depth changes by that edge's shift.", "The formation energies and levels are from single points in our DFT code with r²SCAN, at the same k-point, on the structures that VASP relaxed: the perfect cell's and the defect's at a charge of +1. The elements' energies are our DFT code's too, as the chemical potentials are. The structures, the spins, the orbitals that decide which states count and the band masses are VASP's. So are r²SCAN's own gap and band edges above.", "The level (+1/0) is shallow: no deeper state of its electron was found by a search that began in PBEsol, and a hydrogen-like model with a calculated band mass of 1.3 free-electron masses binds it by roughly 0.045 eV.", "At a charge of +1, it has 4 La at 2.51 to 2.60 Å and 3 O at 2.84 to 2.99 Å, where O had 4 La at 2.39 to 2.45 Å and 3 O at 2.90 to 3.01 Å.", "These energies put the crystal 3 meV per atom above its competing phases of other formulas, which is within the functional's error, so it is taken as level with them, which narrows the chemical potentials' range or fixes them.", "Much of the conduction-band bottom lies on La, whose 4f levels r²SCAN misplaces, so the defect's levels are less sure than usual. At a charge of −1 each of the search's usual starting structures that settled in PBEsol left the extra electrons in its conduction band, which lies too low, or just below it, in an orbital that reaches far from the defect. In the perfect supercell, the best of nine other k-points puts the lowest empty level 0.17 eV higher than the usual one does. So four distorted starting structures were relaxed again at that k-point, whose total energies can't be set against the usual one's. None gave a settled structure with those electrons localised below the usual k-point's conduction band. A DX centre isn't ruled out.", "F₂, N₂ and O₂ are taken as no richer than at 1000 K and 1 bar, and all else is at 0 K. With the Fermi level less than 1.96 eV above the valence-band top its energy is below zero, so it would form until it had pushed the Fermi level back."]}, "run_times": {"this_property": ["Our DFT code, r²SCAN single point, 3 runs: from 19 s (24 atoms, 24 k-points) to 78 s (72 atoms, 1 k-point, charged cell) on 4 vCPUs (Intel Xeon), summing to 2.8 min.", "Our DFT code, HSE06 single point with band energies (24 atoms, 24 k-points, bands at 3 k-points): 4.4 min on 32 vCPUs (Intel Xeon).", "Our DFT code, r²SCAN single point with band energies (24 atoms, 40 k-points, bands at 4 k-points): 13 s on 16 vCPUs (Intel Xeon).", "Our DFT code, r²SCAN DFPT Γ-point phonons, permittivity and Born charges with their ground state (24 atoms, 40 k-points, 160-point k-mesh for the field's response in a reduced basis): 66 min on 16 vCPUs (AMD EPYC).", "pydefect, finite-size charge corrections, 9 runs: 1 to 2 s each on 4 vCPUs (AMD EPYC), summing to 17 s.", "Its runs, timed or not, include those on the perfect crystal, and any on an element, but not those behind its hull of competing phases."]}}